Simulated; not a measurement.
{"formula": "Ba2TiSi2O8", "space_group": "P4bm", "property": "spin–orbit splittings at the band edges", "method": {"name": "r²SCAN with spin–orbit coupling", "program": "dft", "known_error": "In our tests on 11 semiconductors with no atom heavier than tellurium, r²SCAN's split-off energies were typically 5% under the measured ones (in Carrier and Wei, arXiv:cond-mat/0403409), while its gaps are usually too narrow, and its spin splittings have had only one test against measurement (Sakano et al., arXiv:1205.3005)."}, "notes": ["The bands, and so the gap, were made self-consistent with spin–orbit coupling, with no atom moved.", "Coordinates of k are in the reciprocal axes of the conventional cell.", "The remaining notes are on the crystal's structure and ground state.", "In a wide-gap oxide of Ti, V, Nb, Ta, Mo or W, the gap in r²SCAN is typically 0 to 15% below the measured edge of absorption, by our tests."], "values": {"r²SCAN_gap_without_the_coupling_eV": 4.39, "r²SCAN_gap_with_the_coupling_eV": 4.39, "valence_top_at": "near k = (0.25, 0.25, 0)", "conduction_bottom_at": "Γ", "valence_spin_splitting_meV": 2, "conduction_spin_splitting_meV": 0, "conduction_spin_splitting_coefficient_α_eV_Å": "under 0.05"}, "structure": {"cell": {"a": 8.552, "c": 5.214}, "sites": [["Ba", "4c", 0.1731, 0.6731, 0], ["Ti", "2a", 0, 0, 0.4595], ["Si", "4c", 0.3719, 0.8719, 0.483], ["O", "2a", 0, 0, 0.7832], ["O", "2b", 0.5, 0, 0.3673], ["O", "4c", 0.3736, 0.8736, 0.7883], ["O", "8d", 0.0772, 0.2073, 0.3516]], "relaxed_in": "r²SCAN", "starting_structure": "a measured one from the Crystallography Open Database"}, "ground_state": {"method": "r²SCAN", "program": "dft", "energy_above_hull_meV_per_atom": 0, "magnetic_order": "none"}, "notes_on_the_results": {"notes": ["Without the coupling, neither edge is a threefold level that lies clear of the other bands, so no split-off energy is given.", "Spins at the valence edge: the band's two branches lie 2.3 meV apart. The edge is a valley away from the k-points at which time reversal makes them meet, so it has no Rashba coefficient.", "Spins at the conduction edge: the band's two branches lie within 1 meV of each other. Near Γ they have no splitting that is linear in k, or one with a coefficient under 0.05 eV Å."]}, "run_times": {"this_property": ["r²SCAN+SOC single point with band energies (26 atoms, 24 k-points, with a search for the band edges): 7.1 min on 16 vCPUs (AMD EPYC)."]}}